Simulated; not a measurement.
{"formula": "Ti2FePtSb2", "space_group": "I-42d", "property": "point defect", "of": {"defect": "Ti vacancy"}, "method": {"name": "r²SCAN supercell at one k-point, searched from several starting structures in PBEsol, corrected for its size, and set against HSE06's band edges", "program": "VASP 6.6.1, with our DFT code for the band edges and the permittivity, and pydefect 0.10.1 for the correction"}, "notes": ["Charges from +2 to −4 were calculated, in a supercell of 60 atoms whose images lie 11.3 Å apart. There, at one mean-value k-point, away from Γ, VASP relaxed 22 defect structures with PBEsol, and then, with r²SCAN, the best at each charge that the defect held. A relaxation stops, often at its first step in the second functional, once it is predicted to gain under 4 meV more in the first or 8 meV in the second, and that gain is counted. One that runs out of steps may have up to 50 meV left. The size correction (after Kumagai and Oba) uses a static permittivity of 32 to 34 by axis.", "This method has missed carriers that trap themselves on low-spin Co in its oxides, so it may miss one on Fe and Pt here, and a level near a band edge may in truth be deeper."], "caution": "The crystal's structure or ground state is in some doubt; see the notes after the results.", "values": {"host_band_gap_eV": 1.59, "stable_charges": null, "transition_levels": [{"charges": "+1/0", "above_valence_band_eV": null, "below_conduction_band_eV": null}, {"charges": "0/-2", "above_valence_band_eV": null, "below_conduction_band_eV": null}, {"charges": "-2/-3", "above_valence_band_eV": 0.97, "below_conduction_band_eV": 0.63}, {"charges": "-3/-4", "above_valence_band_eV": 1.02, "below_conduction_band_eV": 0.57}], "formation_energy_with_fermi_level_at_valence_band_top_eV": {"+1": null, "0": 1.8, "-2": 2.67, "-3": 3.64, "-4": 4.66}, "formation_energy_with_fermi_level_in_mid_gap_eV": 1.08, "growth_for_these_energies": {"favours_the_defect": "most", "chemical_potentials_from_elements_at_0_K_eV": {"Ti": -1.28}, "in_equilibrium_with": ["elemental Fe", "solid PtSb₂ from the Materials Project"]}, "opposite_growth": {"chemical_potentials_from_elements_at_0_K_eV": {"Ti": -0.47}, "in_equilibrium_with": ["solid TiFe₂ (structure by analogy)", "solid Ti₅Pt₃ (structure by analogy)", "solid Ti₁₀PtSb₅ (structure by analogy)"], "adds_to_formation_energy_eV": 0.82}, "unpaired_electrons": {"+1": 3, "0": 4, "-2": 2, "-3": 1, "-4": 0}, "capture_of_a_carrier": {"charge_before": -3, "captures": "hole", "zero_phonon_line_eV": 0.97, "relaxation_energy_eV": 0.22, "mean_phonon_energy_meV": 28, "huang_rhys_factor": null, "classical_barrier_to_nonradiative_capture_eV": null, "emission_peak_if_radiative_eV": 0.75, "emission_width_at_300_K_eV": 0.26}}, "structure": {"cell": {"a": 6.056, "c": 11.966}, "sites": [["Ti", "8d", 0.2374, 0.25, 0.125], ["Fe", "4a", 0, 0, 0], ["Pt", "4b", 0, 0, 0.5], ["Sb", "8d", 0.769, 0.25, 0.125]], "relaxed_in": "r²SCAN", "starting_structure": "a calculated one from the Open Quantum Materials Database"}, "ground_state": {"method": "r²SCAN", "program": "our DFT code", "energy_above_hull_meV_per_atom": 0, "magnetic_order": "none"}, "notes_on_the_results": {"notes": ["Aligned by the mean electrostatic potential, HSE06's valence-band top lies 0.26 eV below r²SCAN's, and its conduction-band bottom 0.29 eV above r²SCAN's, whose gap is 1.05 eV with the supercell's settings. These values leave out spin–orbit coupling, which narrows the ground state's gap by 0.05 eV. Unless it is said below, a deep level stays put while those edges move, so its depth changes by that edge's shift.", "At a charge of +1 and 0 the hole has a wide orbital made of the band's own states, so that hole's energy is counted from the valence-band top, and moves with it from r²SCAN to HSE06.", "At a charge of 0, with four unpaired electrons and 46% of the atoms' spin on four Fe, its 2 nearest Fe (at first 2.57 Å away) move by under 0.05 Å on average, its 2 nearest Pt (at first 2.66 Å away) move about 0.1 Å outwards, and its 5 nearest Sb (at first 2.84 to 3.03 Å away) move by under 0.05 Å on average. At a charge of +1, with three unpaired electrons and 58% of the atoms' spin on six Fe, its 2 nearest Fe (at first 2.57 Å away) move by under 0.05 Å on average, its 2 nearest Pt (at first 2.66 Å away) move about 0.05 Å outwards, and its 5 nearest Sb (at first 2.84 to 3.03 Å away) move by under 0.05 Å on average. At a charge of −2, with two unpaired electrons and 41% of the atoms' spin on two Fe, its 2 nearest Fe (at first 2.57 Å away) move about 0.05 Å outwards, its 2 nearest Pt (at first 2.66 Å away) move about 0.1 Å outwards, and its 5 nearest Sb (at first 2.84 to 3.03 Å away) move about 0.05 Å inwards. At a charge of −3, with one unpaired electron and 43% of the atoms' spin on one Fe, its 2 nearest Fe (at first 2.57 Å away) move about 0.15 Å outwards, its 2 nearest Pt (at first 2.66 Å away) move about 0.1 Å outwards, and its 5 nearest Sb (at first 2.84 to 3.03 Å away) move about 0.1 Å inwards. At a charge of −4, its 2 nearest Fe (at first 2.57 Å away) move about 0.2 Å outwards, its 2 nearest Pt (at first 2.66 Å away) move about 0.15 Å outwards, and its 5 nearest Sb (at first 2.84 to 3.03 Å away) move about 0.1 Å inwards.", "At a charge of −3 the defect can capture a hole from the valence-band top, which frees 0.97 eV. The atoms then move, by 2.3 amu^½ Å in mass-weighted distance, and give 0.22 eV to phonons, so the emission peaks at 0.75 eV. Of that relaxation, 0.02 eV is the correction for the cell's size, mostly for the ions' polarisation beyond it. The motion and its forces are only those within the cell. By the forces that set off that motion, the phonons' mean energy is 28 meV. That makes the band 0.19 eV wide at half its height in the cold, and 0.26 eV at 300 K. The classical barrier to capture and the Huang–Rhys factor are too sensitive to the small forces that were left on the initial structure to be given. Any error in HSE06's gap passes into these energies. Stiff modes rule the phonons' mean energy, so a Huang–Rhys factor made from it would be a lower bound. In our tests in GaN, this method's emission peaks were 0.15 to 0.9 eV too low.", "This method gives each carrier all of its band edge's move from r²SCAN to HSE06, or none of it, though a carrier may really take a part. Carriers that several atoms near the defect share are given none, which may leave the calculated state too low at a charge of +2. Carriers in a wide orbital are given all of it, which raises the calculated state by 0.5 eV at a charge of +2, 0.5 eV at +1 and 0.3 eV at −1, and may be too much. So the energy at a charge of +2, +1 or −1 turns on that, and isn't settled. That leaves the list of stable charges and the levels (+1/0) and (0/−2) unsettled.", "These numbers aren't settled, and are only for information. The charges that came out stable are +1, 0, −2, −3 and −4. With the Fermi level at the valence-band top, the formation energy came out at 2.17 eV at a charge of +2, 1.65 eV at +1 and 2.32 eV at −1. Counted from the valence-band top, the runs put the level (+1/0) at 0.15 eV and the level (0/−2) at 0.43 eV.", "With the Fermi level less than 0.43 eV below the conduction-band bottom its energy is below zero, so it would form until it had pushed the Fermi level back.", "The charge −3 is stable by only 0.03 eV, which is within this method's error, so it may not be stable at all. Each charge's spin was chosen at a k-point that splits degenerate levels, and in PBEsol unless another came close there, so a higher one may be the true one. HSE06 may make the gap of a non-magnetic compound of Fe far too wide, as it does pyrite's by over 1 eV, so levels may lie nearer one edge or both than is given. The edges' error also passes into the formation energies of charged states, and of those with a shallow or localised carrier.", "The remaining notes are on the crystal's structure and ground state.", "Without spin–orbit coupling, a narrow gap in r²SCAN of a compound of Sb, Te, Hg or Tl can be too wide as well as too narrow."], "on_the_method": {"known_error": "This sort of defect wasn't checked systematically, but donors' levels deeper than 0.1 eV were 0.4 eV from measured ones on average, and anion vacancies' 0.6 eV; formation energies were 0.5 eV off for Schottky and Frenkel pairs, nearly all in halides, and a like calculation of neutral oxygen vacancies was 0.8 eV off."}}, "run_times": {"this_property": ["Our DFT code, r²SCAN single point (12 atoms, 75 k-points): 9 s on 4 vCPUs (AMD EPYC).", "Our DFT code, HSE06 single point with band energies (12 atoms, 75 k-points, bands at 4 k-points): 1.8 min on 16 vCPUs (AMD EPYC).", "Our DFT code, r²SCAN single point with band energies (12 atoms, 5×5×5 k-mesh, bands at 4 k-points): 9 s on 4 vCPUs (AMD EPYC).", "Our DFT code, r²SCAN DFPT Γ-point phonons, permittivity and Born charges with their ground state (12 atoms, 5×5×5 k-mesh, further k-points of its own for the field's response): 55 s on 16 vCPUs (AMD EPYC).", "pydefect, finite-size charge corrections, 27 runs: 2 to 3 s each on 4 vCPUs (AMD EPYC), summing to 65 s.", "Its runs, timed or not, include those on the perfect crystal, and any on an element, but not those behind its hull of competing phases."]}}